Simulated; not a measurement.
{"formula": "LaMgAl3", "space_group": "I-4m2", "property": "optical response and colour of a metal", "method": {"name": "r²SCAN", "program": "dft", "known_error": "In our tests on 21 metals, its reflectance near 633 nm missed the measured one by 4 percentage points in the median, but by 19 to 28 in copper, TiN and AuAl₂, and in an earlier test by 38 in VN."}, "notes": ["The spectrum is that of independent particles, without local fields or spin–orbit coupling. The free electrons' damping isn't calculated, but taken as 0.1 eV. The transitions between bands are smeared by 0.1 eV, and their lifetimes, which would smooth peaks and dips, are left out.", "A reflectance is a flat surface's at normal incidence, and the colour is that of its mirror reflection in daylight. They and ε are means over polarisations. The film is free-standing and has that mean ε, and the sunlight is AM1.5G. The sphere is far smaller than the wavelength, and a value for a range is a mean over photon energy. The dip is the lowest clear local minimum from 390 to 750 nm, and its place is only rough.", "r²SCAN misplaces the f levels of La, so the transitions from or to them are unreliable.", "The lowest plasmon is taken as the first energy at which ε₁ rises through zero with an ε₂ under 2, or under 5 if that zero is sharp. The strongest peak of energy loss can lie far higher. Over 8 eV ε₁ often grazes zero, so the plasmon can be many eV wide, and another zero could have counted. Its energy hasn't been tested against measurement."], "values": {"unscreened_plasma_energy_of_free_electrons_eV": 3.24, "least_unscreened_plasma_energy_over_polarisations_eV": 3.15, "polarisation_of_plasmon_and_onset": "none, as they are those of the mean ε", "lowest_plasmon_eV": 12.85, "interband_onset_eV": null, "reflectance_percent": {"450 nm": 62, "550 nm": 57, "633 nm": 59, "650 nm": 59}, "permittivity_at_633_nm": {"ε1": -0.72, "ε2": 28}, "dip_in_reflectance": {"wavelength_nm": 520, "reflectance_percent": 57}, "interband_ε2": {"0.5 eV": 64, "0.75 eV": 33, "1 eV": 35, "1.25 eV": 38, "1.5 eV": 29, "2 eV": 27, "3 eV": 17, "5 eV": 6.5}, "plasmonic_quality_−ε1/ε2_at_633_nm": 0.03, "colour_CIELAB": {"L*": 81, "a*": 3, "b*": -3, "C*": 4}, "sunlight_absorbed_by_an_opaque_piece_percent": 39, "daylight_through_a_10_nm_film_percent": 18, "width_of_hyperbolic_range_eV": 0.0, "absorption_of_a_small_sphere_in_water_um2_per_um3": {"400 to 700 nm": 11, "700 to 1350 nm": 4.3}, "mean_interband_ε2_from_800_to_2500_nm": 37}, "structure": {"cell": {"a": 4.422, "c": 11.474}, "sites": [["La", "2a", 0, 0, 0], ["Mg", "2c", 0, 0.5, 0.25], ["Al", "2d", 0, 0.5, 0.75], ["Al", "4e", 0, 0, 0.3894]], "relaxed_in": "r²SCAN", "starting_structure": "a calculated one from the Alexandria database"}, "ground_state": {"method": "r²SCAN", "program": "dft", "energy_above_hull_meV_per_atom": 24, "magnetic_order": "none"}, "notes_on_the_results": {"notes": ["The free electrons' plasma energy is 3.24 eV (3.2 across c and 3.4 along c). The mean ε₁ first rises through zero at 0.81 eV, but with an ε₂ of 32 that is too damped to count as a plasmon. The lowest zero that is sharp, or has little loss, is the plasmon at 12.85 eV.", "The mean ε₂ of the transitions between bands is already over 1 at 0.3 eV, the lowest energy that is looked at, so no onset is given. A clear window, in which it stays under 1 just above the plasmon, is looked for only where the plasmon lies under 5 eV.", "At 633 nm, depending on the polarisation, it reflects 60% across c and 58% along c, a contrast of 2 points.", "The absorption of a small sphere of it in water has no strong, clear peak between 0.5 and 5 eV, but rises to 68 μm² per μm³ by 5 eV. The sphere's plasmon needs ε₁ near −3.5 and a small ε₂.", "From 1.57 eV to 1.95 eV, ε₁ is negative for one polarisation and positive for another, and that is the widest of several such stretches. But to count as hyperbolic it has to be larger in size than ε₂ in both, and no such range is 0.05 eV wide. Within that stretch it comes nearest at 1.90 eV, where ε is 2.1 + 30i across c and −1.7 + 25i along c."]}, "run_times": {"this_property": ["r²SCAN single point with independent-particle optics (5 atoms, 512 k-points, 61 bands, k·p interpolation between the k-points): 39 s on 4 vCPUs (AMD EPYC)."]}}